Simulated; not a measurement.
{"formula": "HfPt2Al3", "space_group": "Pmc2_1", "property": "plasma frequency and Fermi velocity", "method": {"name": "r²SCAN", "program": "The DFT code and BoltzTraP2 26.3.1", "known_error": "In our tests on 28 metals, its plasma frequencies missed the measured ones by 13% in the median and were mostly too high, most of all in the magnets Fe and FeSn, at 1.7 and 2.6 times the measured."}, "notes": ["BoltzTraP2 interpolated the bands from 3213 irreducible k-points. The sums over the Fermi surface are at 300 K, without spin–orbit coupling. The plasma frequency is Drude's, unscreened. All electrons are taken to have one mean free path λ, which isn't calculated. Correlations that make electrons heavier are left out."], "structure": {"cell": {"a": 3.972, "b": 7.588, "c": 6.639}, "sites": [["Hf", "2a", 0, 0.0784, 0], ["Pt", "2a", 0, 0.3838, 0.233], ["Pt", "2b", 0.5, 0.1258, 0.7123], ["Al", "2a", 0, 0.3106, 0.6058], ["Al", "2b", 0.5, 0.1955, 0.3309], ["Al", "2b", 0.5, 0.4086, 0.9337]], "relaxed_in": "r²SCAN", "starting_structure": "a calculated one from the Alexandria database"}, "values": {"plasma_frequency_eV": 3.44, "rms_fermi_velocity_1e5_m_per_s": 4.5, "resistivity_times_mean_free_path_1e-16_ohm_m2": 19.7, "lowest_plasma_frequency_eV": 3.02, "highest_plasma_frequency_eV": 4.07, "resistivity_times_mean_free_path_along_best_axis_1e-16_ohm_m2": 14.2, "resistivity_times_mean_free_path_along_worst_axis_1e-16_ohm_m2": 26.2}, "ground_state": {"method": "r²SCAN", "program": "dft", "energy_above_hull_meV_per_atom": 101, "magnetic_order": "none"}, "notes_on_the_results": {"notes": ["The plasma frequency is 4.07 eV along a, 3.15 along b and 3.02 along c, with a root mean square of 3.44. On their own k-mesh, these sums have 0.37 states per eV and atom at the Fermi level.", "The resistivity times λ is 14.2 × 10⁻¹⁶ Ω m² along a, 23.0 along b and 26.2 along c, with a harmonic mean of 19.7."]}, "run_times": {"this_property": ["r²SCAN single point with band energies, 11 runs (12 atoms, 224 k-points): from 14 s (bands at 78 k-points) to 53 s (bands at 1,071 k-points) on 16 vCPUs, summing to 5.5 min.", "BoltzTraP2, band interpolation and Boltzmann transport, 4 runs (12 atoms, 8 bands): from 4 s (78 irreducible k-points) to 9 s (1,176 irreducible k-points) on 4 vCPUs (Intel Xeon), summing to 22 s.", "BoltzTraP2, band interpolation and Boltzmann transport (12 atoms, 8 bands, 3,213 irreducible k-points): 31 s on 32 vCPUs (AMD EPYC).", "Together these used 1.8 vCPU-hours."]}}